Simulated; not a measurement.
{"formula": "UFe3B2", "space_group": "P6/mmm", "property": "Bader charges", "method": {"name": "r²SCAN, with Bader's analysis of the density", "program": "our DFT code", "known_error": "In our tests on over 100 crystals, our DFT code's and VASP's mean charges of an element differed by 0.01 e in the median, and by about 0.3 e at most, in perchlorates, where our DFT code's match a calculation with all the electrons."}, "notes": ["A Bader charge is not an oxidation state: in a salt it's usually smaller, and in an alloy it also counts how the atoms share the space.", "Our own script averages the atoms' charges, and gives any maximum of the density on a bond between two like atoms of a non-metal or metalloid to those atoms.", "Electrons between the atoms, as in an electride, count as an atom's unless the density has a maximum there.", "The values leave out spin–orbit coupling.", "The remaining notes are on the crystal's structure and ground state.", "r²SCAN puts the magnetic metals Cr, Fe and Co too low in energy beside many of their compounds, so one that has been made can seem unstable, most of all where that element is among its competing phases.", "A partly filled 5f shell has several states in r²SCAN, and a calculation can end in one that is up to 0.1 eV per atom above the lowest, with another gap and another ranking of the magnetic orders. In our tests, r²SCAN's volumes for metals with moments on uranium ran from 4% too small to 7% too large.", "DFT can miss strong correlation in the 5f bands of uranium, so the real states at the Fermi level may be quite different.", "r²SCAN can give a metal moments that are too large, or that the real one lacks, and can choose the wrong order."], "caution": "The crystal's structure or ground state is in some doubt; see the notes after the results.", "values": {"mean_charges_e": {"U": 1.22, "Fe": 0.04, "B": -0.67}, "mean_basin_volumes_Å3": {"U": 17.7, "Fe": 10.2, "B": 8.5}}, "structure": {"cell": {"a": 5.016, "c": 2.997}, "sites": [["U", "1a", 0, 0, 0], ["Fe", "3g", 0.5, 0, 0.5], ["B", "2c", "1/3", "2/3", 0]], "relaxed_in": "r²SCAN", "starting_structure": "a measured one from the Crystallography Open Database"}, "ground_state": {"method": "r²SCAN", "program": "our DFT code", "energy_above_hull_meV_per_atom": 60, "magnetic_order": "ferrimagnetic"}, "notes_on_the_results": {"notes": ["The remaining notes are on the crystal's structure and ground state.", "The ground state's moments on uranium are the spins alone, without the orbital moments that spin–orbit coupling brings. The real moments on uranium, and their order, may be quite different, and in many such metals they vanish."]}, "run_times": {"this_property": ["Our DFT code, r²SCAN single point with Bader charges (6 atoms, 1,700 k-points, spin-polarised): 64 s on 4 vCPUs (AMD EPYC)."]}}